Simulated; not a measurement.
{"formula": "ErNiAl", "space_group": "P-62m", "property": "Bader charges", "method": {"name": "r²SCAN, with Bader's analysis of the density", "program": "our DFT code", "known_error": "In our tests on ten compounds of lanthanides with 4f in the core, our DFT code's charge on the lanthanide was 0.03 to 0.08 e higher than VASP's, and no other element's differed by more."}, "notes": ["Sites are numbered by element in the order of the structure's list, and are given only where an element's atoms differ by 0.05 e or more.", "A Bader charge is not an oxidation state: in a salt it's usually smaller, and in an alloy it also counts how the atoms share the space.", "Our own script averages the atoms' charges, and gives any maximum of the density on a bond between two like atoms of a non-metal or metalloid to those atoms.", "Electrons between the atoms, as in an electride, count as an atom's unless the density has a maximum there.", "The remaining notes are on the crystal's structure and ground state.", "A real form can lie above another if it is made at high pressure or temperature. DFT can also misrank two forms, as r²SCAN puts rutile above anatase, and hcp Co above bcc.", "Er is calculated as trivalent, with its 4f electrons held in the core, so their moment and levels are left out. Its PAW file is pslibrary's, regenerated with an added f projector that was set by agreement with VASP."], "caution": "The crystal's structure or ground state is in some doubt; see the notes after the results.", "values": {"mean_charges_e": {"Er": 1.44, "Ni": -2.05, "Al": 0.61}, "charges_of_unlike_sites_e": {"Ni1": -2.79, "Ni2": -1.69}, "mean_basin_volumes_Å3": {"Er": 15.8, "Ni": 22.7, "Al": 13.8}}, "structure": {"cell": {"a": 6.933, "c": 3.774}, "sites": [["Er", "3f", 0.4176, 0, 0], ["Ni", "1a", 0, 0, 0], ["Ni", "2d", "1/3", "2/3", 0.5], ["Al", "3g", 0.7636, 0, 0.5]], "relaxed_in": "r²SCAN", "starting_structure": "a calculated one from the Materials Project"}, "ground_state": {"method": "r²SCAN", "program": "our DFT code", "energy_above_hull_meV_per_atom": 8, "magnetic_order_without_4f_moments": "none"}, "notes_on_the_results": {"notes": ["The remaining notes are on the crystal's structure and ground state.", "The crystal lies 8 meV per atom above another structure of this formula, one built by analogy with a form of ErNiGa, in space group Pnma."]}, "run_times": {"this_property": ["Our DFT code, r²SCAN single point with Bader charges (9 atoms, 637 k-points): 33 s on 4 vCPUs (AMD EPYC)."]}}